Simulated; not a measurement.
{"formula": "YGaS3", "space_group": "Ama2", "property": "vacancy", "of": {"defect": "Y vacancy", "charge": 0}, "method": {"name": "r²SCAN+rVV10 supercell, relaxed in a fixed cell", "program": "dft", "known_error": "In 25 pure metals the vacancy's energy was 0.3 eV from the measured one on average and up to 1.1 eV off, and five vacancies other than O's in compounds with a gap were 0.2 to 1.1 eV too low; no alloy or metallic compound was checked, and of magnetic compounds only two oxides, whose O vacancies were 0.3 and 0.9 eV too high."}, "notes": ["It is in a supercell of 60 atoms that repeats every 11.5 Å.", "In the compound the chemical potential of Y is at most its element's, and wherever it is lower, the vacancy costs less by as much.", "Only the neutral defect was calculated, though in a crystal with a gap a charged one may cost less.", "The remaining notes are on the crystal's structure and ground state.", "The gap in r²SCAN+rVV10 is typically 20 to 30% too narrow, by our tests."], "values": {"formation_energy_with_its_atom_put_in_its_element_eV": 8.41, "the_same_with_no_atom_moved_eV": 10.16, "element_as": "hcp Y (space group P6_3/mmc, ferromagnetic in r²SCAN+rVV10, unlike the real metal; the moments lower that metal by about 40 meV per Y atom)", "change_of_net_moment_muB": 1.0}, "structure": {"cell": {"a": 3.861, "b": 20.722, "c": 6.328}, "sites": [["Y", "4b", 0.25, 0.1698, 0], ["Ga", "4b", 0.25, 0.3834, 0.0646], ["S", "4b", 0.25, 0.0713, 0.7063], ["S", "4b", 0.25, 0.2822, 0.2301], ["S", "4b", 0.25, 0.39, 0.7133]], "relaxed_in": "r²SCAN+rVV10", "starting_structure": "a calculated one from the Alexandria database"}, "ground_state": {"method": "r²SCAN+rVV10", "program": "dft", "energy_above_hull_meV_per_atom": 63, "magnetic_order": "none"}, "notes_on_the_results": {"notes": ["Relaxing moves the nearest atoms: 6 S by between 0.42 Å inwards and 0.55 Å outwards. That counts only the distance from the site, and the whole move is up to 3.44 Å. The distances that shorten by 0.4 Å or more, to under 3.6 Å, are 1 S–Y from 4.75 to 2.76 Å, 1 S–S from 3.83 to 2.00 Å, 2 Ga–Ga from 3.86 to 3.39 Å, 1 Ga–S from 5.84 to 3.34 Å, 1 S–S from 3.86 to 3.15 Å, 1 S–S from 4.06 to 3.33 Å and 1 more, which may include new bonds. Further out, 2 Ga move by 0.8 Å.", "The crystal's gap in r²SCAN+rVV10 is 2.21 eV, and the vacancy leaves 1.0 empty states in it, about 0.8 eV above the valence band. Its filled levels lie up to about 0.1 eV above the valence band.", "A learned potential (PET-OMat) gave DFT its first guess. It also pushed the atoms around this vacancy to look for other minima, and the lowest that it reached in that way led DFT to the form that counts. Such a search can miss a still lower one. Eight further starting structures for DFT had a new bond between two of the vacancy's anions, or one anion moved into the empty site. Those gave no clearly lower form. Also relaxed: the same site from a starting structure with an anion in the empty site, 0.21 eV higher (its largest move is S's 2.65 Å, its shortest new contact is S–S at 2.04 Å and its highest filled level lies about 0.4 eV above the valence band); the same site from its first guess, 0.63 eV higher (its largest move is S's 0.88 Å and its shortest new contact is S–S at 2.13 Å); the same site from a starting structure with bonded anions, 0.73 eV higher (its largest move is S's 0.94 Å and its shortest new contact is S–S at 2.14 Å); the same site from a starting structure with an anion in the empty site, 0.99 eV higher; the same site from a starting structure with bonded anions, 1.02 eV higher; the same site from a starting structure with bonded anions, 1.12 eV higher; the same site from a starting structure with an anion in the empty site, 1.26 eV higher."]}, "run_times": {"this_property": ["The learned potential PET-OMat, relaxations of a supercell with a vacancy (59 atoms, 1 defect position): 81 s on 16 vCPUs (AMD EPYC).", "r²SCAN+rVV10 relaxation in a fixed cell, 23 runs (4 k-points): from 28 s (60 atoms, 7 steps) to 2.5 min (59 atoms, spin-polarised, 14 steps) on 16 vCPUs, summing to 21 min.", "r²SCAN+rVV10 single point, 24 runs (59 atoms, spin-polarised): from 15 s (4 k-points) to 56 s (12 k-points) on 16 vCPUs, summing to 10 min.", "r²SCAN+rVV10 single point, 2 runs (10 atoms): 8 s (24 k-points) and 15 s (72 k-points) on 4 vCPUs.", "Together these used 8.9 vCPU-hours.", "Its runs, timed or not, include those on the perfect crystal, but not any shared ones behind its element's energy."]}}